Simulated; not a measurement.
{"formula": "C14H20CoN10O8", "space_group": "P-1", "property": "electric field gradients and quadrupole couplings", "method": {"name": "r²SCAN+rVV10", "program": "dft", "known_error": "In our tests on 74 crystals, none a known magnet or with a U, 83 quadrupole couplings lay typically 10% from the measured ones, but small ones can be far off, and in four salts with nearly degenerate d orbitals Fe's Mössbauer splittings were mostly 1.6 to 3 times too large."}, "notes": ["The gradients are for atoms at rest. Vzz is the tensor's principal value of largest size. A coupling is the size of eQVzz/h, for the isotope's tabulated quadrupole moment Q (Stone, IAEA, INDC(NDS)-0833, 2021). A site's number counts its element's sites in the structure's order.", "The gradients are those of the magnetic state, whose order, uneven filling of the orbitals or slight distortion can give a site a gradient or an asymmetry that the structure's symmetry forbids. Where it makes a site's atoms differ, the largest is given. An NQR line leaves out the hyperfine field of that order, which would split it.", "Our tests had no ²H, and no ¹⁴N in a molecule. Where water or a CH₃, NH₃ or NH₄ group turns, a measured coupling is an average, and can be far smaller.", "The remaining notes are on the crystal's structure and ground state.", "Without a U, the gap in r²SCAN+rVV10 of a compound with moments on an open d shell can be several times too narrow.", "r²SCAN+rVV10 can choose the wrong magnetic order, or give one to a crystal that really has none."], "caution": "Some of these results are doubtful; see the notes after them.", "structure": {"cell": {"a": 6.926, "b": 7.959, "c": 9.216, "alpha": 86.08, "beta": 82.67, "gamma": 67.41}, "sites": [["Co", "1a", 0, 0, 0], ["C", "2i", 0.1867, 0.7669, 0.5468], ["C", "2i", 0.2106, 0.5554, 0.3762], ["C", "2i", 0.2724, 0.4206, 0.4865], ["C", "2i", 0.2814, 0.4796, 0.6235], ["C", "2i", 0.2802, 0.2189, 0.9661], ["C", "2i", 0.3701, 0.1841, 0.6231], ["C", "2i", 0.3915, 0.3163, 0.8596], ["O", "2i", 0.1131, 0.986, 0.1974], ["O", "2i", 0.1281, 0.1921, 0.926], ["O", "2i", 0.2711, 0.7891, 0.9151], ["O", "2i", 0.35, 0.175, 0.089], ["N", "2i", 0.1715, 0.729, 0.4109], ["N", "2i", 0.1924, 0.5205, 0.2402], ["N", "2i", 0.2385, 0.6514, 0.6596], ["N", "2i", 0.3284, 0.2349, 0.4881], ["N", "2i", 0.3432, 0.3265, 0.7105], ["H", "2i", 0.1366, 0.8924, 0.2788], ["H", "2i", 0.1542, 0.9085, 0.567], ["H", "2i", 0.1143, 0.6243, 0.173], ["H", "2i", 0.2087, 0.0507, 0.1921], ["H", "2i", 0.2244, 0.3908, 0.2124], ["H", "2i", 0.2567, 0.7423, 0.8212], ["H", "2i", 0.3469, 0.455, 0.8972], ["H", "2i", 0.4062, 0.8051, 0.9038], ["H", "2i", 0.4247, 0.045, 0.664], ["H", "2i", 0.4393, 0.7513, 0.1362]], "relaxed_in": "r²SCAN+rVV10", "starting_structure": "a measured one from the Crystallography Open Database"}, "values": {"sites": {"Co": {"Vzz_1e21_V_per_m2": -12.3, "asymmetry": 0.35, "Vzz_axis": "at 55° to its shortest bond (to O)", "isotope": "59Co", "quadrupole_coupling_size_MHz": 125, "highest_NQR_line_MHz": 26.4}, "C1": {"Vzz_1e21_V_per_m2": 2.83, "asymmetry": 0.88}, "C2": {"Vzz_1e21_V_per_m2": 2.78, "asymmetry": 0.57}, "C3": {"Vzz_1e21_V_per_m2": -1.12, "asymmetry": 0.39}, "C4": {"Vzz_1e21_V_per_m2": -2.14, "asymmetry": 0.22}, "C5": {"Vzz_1e21_V_per_m2": 3.79, "asymmetry": 0.27}, "C6": {"Vzz_1e21_V_per_m2": -2.62, "asymmetry": 0.09}, "C7": {"Vzz_1e21_V_per_m2": 3.46, "asymmetry": 0.24}, "O1": {"Vzz_1e21_V_per_m2": -13.3, "asymmetry": 0.68, "isotope": "17O", "quadrupole_coupling_size_MHz": 8.25, "highest_NQR_line_MHz": 2.3}, "O2": {"Vzz_1e21_V_per_m2": -12.6, "asymmetry": 0.58, "isotope": "17O", "quadrupole_coupling_size_MHz": 7.82, "highest_NQR_line_MHz": 2.22}, "O3": {"Vzz_1e21_V_per_m2": -12.2, "asymmetry": 0.74, "isotope": "17O", "quadrupole_coupling_size_MHz": 7.57, "highest_NQR_line_MHz": 2.09}, "O4": {"Vzz_1e21_V_per_m2": -11.8, "asymmetry": 0.71, "isotope": "17O", "quadrupole_coupling_size_MHz": 7.28, "highest_NQR_line_MHz": 2.02}, "N1": {"Vzz_1e21_V_per_m2": -6.56, "asymmetry": 0.5, "isotope": "14N", "quadrupole_coupling_size_MHz": 3.24, "highest_NQR_line_MHz": 2.83}, "N2": {"Vzz_1e21_V_per_m2": -7.33, "asymmetry": 0.3, "isotope": "14N", "quadrupole_coupling_size_MHz": 3.62, "highest_NQR_line_MHz": 2.99}, "N3": {"Vzz_1e21_V_per_m2": -6.41, "asymmetry": 0.42, "isotope": "14N", "quadrupole_coupling_size_MHz": 3.17, "highest_NQR_line_MHz": 2.71}, "N4": {"Vzz_1e21_V_per_m2": -7.66, "asymmetry": 0.15, "isotope": "14N", "quadrupole_coupling_size_MHz": 3.79, "highest_NQR_line_MHz": 2.99}, "N5": {"Vzz_1e21_V_per_m2": -6.31, "asymmetry": 0.16, "isotope": "14N", "quadrupole_coupling_size_MHz": 3.12, "highest_NQR_line_MHz": 2.46}, "H1": {"Vzz_1e21_V_per_m2": 2.54, "asymmetry": 0.14, "isotope": "2H", "quadrupole_coupling_size_MHz": 0.175, "highest_NQR_line_MHz": 0.138}, "H2": {"Vzz_1e21_V_per_m2": 2.76, "asymmetry": 0.09, "isotope": "2H", "quadrupole_coupling_size_MHz": 0.191, "highest_NQR_line_MHz": 0.147}, "H3": {"Vzz_1e21_V_per_m2": 3.36, "asymmetry": 0.19, "isotope": "2H", "quadrupole_coupling_size_MHz": 0.232, "highest_NQR_line_MHz": 0.185}, "H4": {"Vzz_1e21_V_per_m2": 3.51, "asymmetry": 0.11, "isotope": "2H", "quadrupole_coupling_size_MHz": 0.243, "highest_NQR_line_MHz": 0.189}, "H5": {"Vzz_1e21_V_per_m2": 3.38, "asymmetry": 0.19, "isotope": "2H", "quadrupole_coupling_size_MHz": 0.233, "highest_NQR_line_MHz": 0.186}, "H6": {"Vzz_1e21_V_per_m2": 2.77, "asymmetry": 0.12, "isotope": "2H", "quadrupole_coupling_size_MHz": 0.191, "highest_NQR_line_MHz": 0.149}, "H7": {"Vzz_1e21_V_per_m2": 2.61, "asymmetry": 0.09, "isotope": "2H", "quadrupole_coupling_size_MHz": 0.181, "highest_NQR_line_MHz": 0.14}, "H8": {"Vzz_1e21_V_per_m2": 3.26, "asymmetry": 0.12, "isotope": "2H", "quadrupole_coupling_size_MHz": 0.225, "highest_NQR_line_MHz": 0.176}, "H9": {"Vzz_1e21_V_per_m2": 2.81, "asymmetry": 0.1, "isotope": "2H", "quadrupole_coupling_size_MHz": 0.194, "highest_NQR_line_MHz": 0.151}, "H10": {"Vzz_1e21_V_per_m2": 2.63, "asymmetry": 0.09, "isotope": "2H", "quadrupole_coupling_size_MHz": 0.181, "highest_NQR_line_MHz": 0.14}}}, "ground_state": {"method": "r²SCAN+rVV10", "program": "dft", "energy_above_hull_meV_per_atom": 127, "magnetic_order": "ferromagnetic", "kind_of_order_is_decided_in_this_method": false}, "notes_on_the_results": {"notes": ["By Löwdin's projections, Co's d orbitals hold 7.25 electrons, and dxy + dx²−y² − (dxz + dyz)/2 − dz² is −0.49, with z along the axis of Vzz. These counts move charge from anions to cations, so they compare only between sites with like neighbours, and to about 0.03 electron. A positive imbalance makes Vzz more positive, but uneven p orbitals, which aren't counted, often outweigh it.", "Where the asymmetry is near 1, Vzz's sign and axis say little.", "The remaining notes are on the crystal's structure and ground state.", "The magnetic order is undecided, since the lowest states are too close to rank with confidence."]}, "run_times": {"this_property": ["r²SCAN+rVV10 single point with electric field gradients (53 atoms, 100 k-points, spin-polarised): 2.2 min on 16 vCPUs (Intel Xeon).", "r²SCAN+rVV10 single point (53 atoms, 100 k-points, spin-polarised): 2.5 min on 16 vCPUs (Intel Xeon).", "Together these used 75 vCPU-minutes."]}}